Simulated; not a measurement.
{"formula": "BiIrSe", "space_group": "P2_13", "property": "point defect", "of": {"defect": "Se vacancy"}, "method": {"name": "DD-RSH-CAM supercell at one k-point, with the atoms held where r²SCAN left them after a search in PBEsol, and corrected for its size", "program": "VASP 6.6.1, with our DFT code for the band gap and the permittivities, our DFT code for the step to the valence-band top, and pydefect 0.10.1 for the correction", "known_error": "Seven anion vacancies' levels were 0.2 eV from measured ones on average. Any check of this hybrid's levels against measurement, here or in the notes, used r²SCAN's step from the supercell's highest filled level to the valence-band top. None was repeated with the hybrid's own step, which is used here. That step is calculated in our DFT code, and is taken to be the same in VASP."}, "notes": ["The remaining notes are on the crystal's structure and ground state.", "Without spin–orbit coupling, the gap in r²SCAN of a compound of Pb, Bi or Po can be far wider than the real one, as it is in PbTe and Bi₂Te₃.", "With spin–orbit coupling a gap in r²SCAN is usually too narrow, so it needn't be nearer the real one than the gap without."], "caution": "Some of these results are doubtful; see the notes after them.", "structure": {"cell": {"a": 6.345}, "sites": [["Bi", "4a", 0.3703, 0.3703, 0.3703], ["Ir", "4a", 0.0132, 0.0132, 0.0132], ["Se", "4a", 0.6208, 0.6208, 0.6208]], "relaxed_in": "r²SCAN", "starting_structure": "a calculated one from the Materials Project"}, "values": {"host_band_gap_eV": 1.01, "stable_charges": [2, 1, 0], "transition_levels": [{"charges": "+2/+1", "above_valence_band_eV": 0.13, "below_conduction_band_eV": 0.87}, {"charges": "+1/0", "above_valence_band_eV": 0.16, "below_conduction_band_eV": 0.84}]}, "ground_state": {"method": "r²SCAN", "program": "our DFT code", "energy_above_hull_meV_per_atom": 0, "magnetic_order": "none"}, "notes_on_the_results": {"notes": ["Charges from +2 to −2 were calculated, in a supercell of 48 atoms whose images lie 11.0 Å apart. There, at one mean-value k-point, away from Γ, VASP relaxed 14 defect structures with PBEsol, and then, with r²SCAN, the best at each charge that the defect held. A relaxation stops, often at its first step in the second functional, once it is predicted to gain under 4 meV more in the first or 8 meV in the second, and that gain is counted. One that runs out of steps may have up to 50 meV left. The size correction (after Kumagai and Oba) uses a static permittivity of 27.", "VASP then ran DD-RSH-CAM on three of the defect's structures and on the perfect cell, with the atoms held. Those are the states that were stable in r²SCAN or might become so, and the hybrid hasn't tested any other charge. The valence-band top is the perfect cell's highest level, moved by DD-RSH-CAM's own step from its k-point to the true top, and the gap of 1.0 eV is DD-RSH-CAM's by our DFT code. These values leave out spin–orbit coupling, which narrows the ground state's gap by 0.16 eV. The step from the perfect cell's highest filled level to the valence-band top is 0.33 eV, by two DD-RSH-CAM runs in our DFT code on r²SCAN's structures: the perfect supercell at its one k-point, and the crystal's own cell on a k-mesh. Having only one k-point shifts that level, usually downwards through the exact exchange, and counting the step from it cancels that error. DD-RSH-CAM's share of exact exchange falls from 100% at short range to 5% at long range, which is the inverse of the crystal's electronic permittivity, and is half way between at 0.4 Å. Where a band edge is made of d levels whose shell isn't full, DD-RSH-CAM's gap can be far too wide: by 1 to 3 eV in the monoxides from MnO to NiO (Liu et al., 2020, J. Phys.: Condens. Matter 32, 015502). In our tests it is 0.7 eV too wide in TiO₂, whose shell is empty, and in LiCoO₂, whose cobalt has no moment, it is 6.5 eV where HSE06 gives 4.2.", "As the Fermi level rises through the gap, the defect's charge goes from +2 to +1, then 0. (+2/+1) lies 0.13 eV above the valence-band top and 0.87 eV below the conduction-band bottom. (+1/0) lies 0.16 eV above the valence-band top and 0.84 eV below the conduction-band bottom. No negative state was found to be stable in the gap.", "Counting from the valence-band top, the study from r²SCAN's energies, in HSE06's gap of 1.2 eV, has no level in the gap.", "At a charge of 0, its 3 nearest Ir (at first 2.57 Å away) move about 0.1 Å outwards, and its nearest Bi (at first 2.75 Å away) moves about 0.5 Å inwards. At a charge of +1, with one unpaired electron, its 3 nearest Ir (at first 2.57 Å away) move about 0.1 Å outwards, and its nearest Bi (at first 2.75 Å away) moves about 0.15 Å inwards. At a charge of +2, its 3 nearest Ir (at first 2.57 Å away) move about 0.1 Å outwards, and its nearest Bi (at first 2.75 Å away) moves about 0.1 Å outwards.", "That near the valence-band top, and at so high a charge, (+2/+1) may not lie in the gap at all, given the error of the correction for the cell's size.", "The charge +1 is stable by only 0.01 eV, which is within this method's error, so it may not be stable at all."]}, "run_times": {"this_property": ["Our DFT code, r²SCAN DFPT permittivity and Born charges with their ground state (12 atoms, 5×5×5 k-mesh, further k-points of its own for the field's response): 38 s on 16 vCPUs (AMD EPYC).", "Our DFT code, RPA@r²SCAN dielectric matrix at one q-point with its ground state (12 atoms, 4 k-points, 1,066 empty bands, 150 eV screening cutoff): 32 s on 16 vCPUs (AMD EPYC).", "Our DFT code, DD-RSH-CAM single point, 2 runs (12 atoms, 54 k-points): 51 to 76 s each on 16 vCPUs (AMD EPYC).", "Our DFT code, DD-RSH-CAM's screened stand-in single point with band energies (12 atoms, 54 k-points, bands at 4 k-points): 2.2 min on 16 vCPUs (AMD EPYC).", "Our DFT code, HSE06 single point with band energies (12 atoms, 54 k-points, bands at 4 k-points): 85 s on 16 vCPUs (AMD EPYC).", "Our DFT code, HSE06 single point (12 atoms, 54 k-points): 32 s on 16 vCPUs (AMD EPYC).", "Our DFT code, r²SCAN single point with band energies (12 atoms, 5×5×5 k-mesh, bands at 4 k-points): 17 s on 4 vCPUs (AMD EPYC).", "Our DFT code, r²SCAN DFPT Γ-point phonons, permittivity and Born charges with their ground state (12 atoms, 5×5×5 k-mesh, further k-points of its own for the field's response): 78 s on 16 vCPUs (AMD EPYC).", "pydefect, finite-size charge corrections, 17 runs: 2 to 4 s each on 4 vCPUs (Intel Xeon), summing to 37 s.", "Our DFT code, DD-RSH-CAM single point of the perfect supercell for the step to the valence-band top (48 atoms, 1 k-point): 63 s on 16 vCPUs (Intel Xeon).", "Our DFT code, DD-RSH-CAM single point with band edges for the step to the valence-band top (12 atoms, 64 k-points): 95 s on 16 vCPUs (Intel Xeon).", "Its runs, timed or not, include those on the perfect crystal, and the semilocal search for the defect's structures."]}}